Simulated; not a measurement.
{"series": "Ions by the loss of OEt from SiH₄₋ₙ(OEt)ₙ, in the gas", "what_changes": "the number of H ligands that OEt replaces, n", "about": "These values are gathered from the members' own records, and the series may have further members that aren't given here. A pair of members is compared in the methods that have both. The methods disagree on it if two put it in opposite orders, each by more than any stated margin, and it's otherwise too close to tell if one is within that margin. Signs are counted likewise. A percentage is null where the mean size is within the margin. Agreement between methods doesn't show that they're right.", "quantities": [{"quantity": "the threshold at 0 K of dissociative attachment, with the electron on what is lost, in eV", "methods_and_checks": ["A threshold is the least energy that an electron has to bring for the parts at rest, with no barrier or resonance calculated, and a negative one means that the step gives out energy. Single points in PySCF, in a triple-zeta basis with diffuse functions (quadruple zeta for CCSD(T)), on ωB97X-D3(BJ) structures, with a shared spin–orbit shift and, unless the value is vertical, zero-point energy. A member may never have been made. Each ion has the lowest form that any start reached. Other isomers weren't searched for, and may lie lower. Thresholds of attachment aren't checked against measurements."], "members": [{"member": "e⁻ + SiH3(OEt) → SiH3 + OEt⁻", "ωB97M-V": 3.13, "PBE0-D3(BJ)": 2.93, "r²SCAN-D4": 2.83, "B2GP-PLYP-D3(BJ)": 3.09, "CCSD(T)": 3.08}, {"member": "e⁻ + SiH2(OEt)2 → SiH2(OEt) + OEt⁻", "ωB97M-V": 3.46, "PBE0-D3(BJ)": 3.24, "r²SCAN-D4": 3.16, "B2GP-PLYP-D3(BJ)": 3.4, "CCSD(T)": 3.45}, {"member": "e⁻ + SiH(OEt)3 → SiH(OEt)2 + OEt⁻", "ωB97M-V": 3.67, "PBE0-D3(BJ)": 3.43, "r²SCAN-D4": 3.35, "B2GP-PLYP-D3(BJ)": 3.59}, {"member": "e⁻ + Si(OEt)4 → Si(OEt)3 + OEt⁻", "ωB97M-V": 3.82, "PBE0-D3(BJ)": 3.55, "r²SCAN-D4": 3.45, "B2GP-PLYP-D3(BJ)": 3.71}], "agreement": {"margin": 0.05, "all methods": {"on_each_member's_sign": {"agree": 4, "disagree": 0}, "on_each_pair's_order": {"agree": 6, "disagree": 0}}, "PBE0-D3(BJ) against ωB97M-V": {"on_each_member's_sign": {"agree": 4, "disagree": 0}, "on_each_pair's_order": {"agree": 6, "disagree": 0}, "mean_difference": -0.232, "mean_absolute_difference_as_percent_of_the_mean_size": 6.6, "mean_absolute_difference_in_changes_between_members_as_percent_of_their_mean_size": 10.1}, "r²SCAN-D4 against ωB97M-V": {"on_each_member's_sign": {"agree": 4, "disagree": 0}, "on_each_pair's_order": {"agree": 6, "disagree": 0}, "mean_difference": -0.322, "mean_absolute_difference_as_percent_of_the_mean_size": 9.2, "mean_absolute_difference_in_changes_between_members_as_percent_of_their_mean_size": 10.1}, "B2GP-PLYP-D3(BJ) against ωB97M-V": {"on_each_member's_sign": {"agree": 4, "disagree": 0}, "on_each_pair's_order": {"agree": 6, "disagree": 0}, "mean_difference": -0.0725, "mean_absolute_difference_as_percent_of_the_mean_size": 2.1, "mean_absolute_difference_in_changes_between_members_as_percent_of_their_mean_size": 10.1}, "CCSD(T) against ωB97M-V": {"on_each_member's_sign": {"agree": 2, "disagree": 0}, "on_each_pair's_order": {"agree": 1, "disagree": 0}, "mean_difference": -0.03, "mean_absolute_difference_as_percent_of_the_mean_size": 0.9, "mean_absolute_difference_in_changes_between_members_as_percent_of_their_mean_size": 12.1}}}, {"quantity": "the threshold at 0 K of dissociative ionisation, in eV", "methods_and_checks": ["A threshold is the least energy that an electron has to bring for the parts at rest, with no barrier or resonance calculated, and a negative one means that the step gives out energy. Single points in PySCF, in a triple-zeta basis with diffuse functions (quadruple zeta for CCSD(T)), on ωB97X-D3(BJ) structures, with a shared spin–orbit shift and, unless the value is vertical, zero-point energy. A member may never have been made. Each ion has the lowest form that any start reached. Other isomers weren't searched for, and may lie lower. The check that follows covers only the members that are marked as within it. On 16 measured thresholds of dissociative ionisation (of halomethanes, three hydrides and three carbonyls), ωB97M-V is off by a mean of 0.25 eV (2.1%), which passes the limit of 3% that was set beforehand, as do its trends."], "members": [{"member": "e⁻ + SiH3(OEt) → SiH3⁺ + OEt + 2 e⁻", "note": "OEt keeps 1 imaginary mode, of up to 64i cm⁻¹, which pushing the atoms that way didn't remove.", "ωB97M-V": 12.65, "PBE0-D3(BJ)": 12.61, "r²SCAN-D4": 12.67, "B2GP-PLYP-D3(BJ)": 12.71, "CCSD(T)": 12.83}, {"member": "e⁻ + SiH2(OEt)2 → SiH2(OEt)⁺ + OEt + 2 e⁻", "note": "OEt keeps 1 imaginary mode, of up to 64i cm⁻¹, which pushing the atoms that way didn't remove.", "ωB97M-V": 11.78, "PBE0-D3(BJ)": 11.69, "r²SCAN-D4": 11.69, "B2GP-PLYP-D3(BJ)": 11.82, "CCSD(T)": 11.97}, {"member": "e⁻ + SiH(OEt)3 → SiH(OEt)2⁺ + OEt + 2 e⁻", "note": "OEt keeps 1 imaginary mode, of up to 64i cm⁻¹, which pushing the atoms that way didn't remove.", "ωB97M-V": 11.26, "PBE0-D3(BJ)": 11.13, "r²SCAN-D4": 11.14, "B2GP-PLYP-D3(BJ)": 11.28}, {"member": "e⁻ + Si(OEt)4 → Si(OEt)3⁺ + OEt + 2 e⁻", "note": "OEt keeps 1 imaginary mode, of up to 64i cm⁻¹, which pushing the atoms that way didn't remove.", "ωB97M-V": 11.04, "PBE0-D3(BJ)": 10.89, "r²SCAN-D4": 10.86, "B2GP-PLYP-D3(BJ)": 11.03}], "agreement": {"margin": 0.05, "all methods": {"on_each_member's_sign": {"agree": 4, "disagree": 0}, "on_each_pair's_order": {"agree": 6, "disagree": 0}}, "PBE0-D3(BJ) against ωB97M-V": {"on_each_member's_sign": {"agree": 4, "disagree": 0}, "on_each_pair's_order": {"agree": 6, "disagree": 0}, "mean_difference": -0.102, "mean_absolute_difference_as_percent_of_the_mean_size": 0.9, "mean_absolute_difference_in_changes_between_members_as_percent_of_their_mean_size": 6.9}, "r²SCAN-D4 against ωB97M-V": {"on_each_member's_sign": {"agree": 4, "disagree": 0}, "on_each_pair's_order": {"agree": 6, "disagree": 0}, "mean_difference": -0.0925, "mean_absolute_difference_as_percent_of_the_mean_size": 0.9, "mean_absolute_difference_in_changes_between_members_as_percent_of_their_mean_size": 11.8}, "B2GP-PLYP-D3(BJ) against ωB97M-V": {"on_each_member's_sign": {"agree": 4, "disagree": 0}, "on_each_pair's_order": {"agree": 6, "disagree": 0}, "mean_difference": 0.0275, "mean_absolute_difference_as_percent_of_the_mean_size": 0.3, "mean_absolute_difference_in_changes_between_members_as_percent_of_their_mean_size": 4.3}, "CCSD(T) against ωB97M-V": {"on_each_member's_sign": {"agree": 2, "disagree": 0}, "on_each_pair's_order": {"agree": 1, "disagree": 0}, "mean_difference": 0.185, "mean_absolute_difference_as_percent_of_the_mean_size": 1.5, "mean_absolute_difference_in_changes_between_members_as_percent_of_their_mean_size": 1.1}}}, {"quantity": "the threshold at 0 K of dissociative attachment, with the electron on what remains, in eV", "methods_and_checks": ["A threshold is the least energy that an electron has to bring for the parts at rest, with no barrier or resonance calculated, and a negative one means that the step gives out energy. Single points in PySCF, in a triple-zeta basis with diffuse functions (quadruple zeta for CCSD(T)), on ωB97X-D3(BJ) structures, with a shared spin–orbit shift and, unless the value is vertical, zero-point energy. A member may never have been made. Each ion has the lowest form that any start reached. Other isomers weren't searched for, and may lie lower. Thresholds of attachment aren't checked against measurements."], "members": [{"member": "e⁻ + SiH3(OEt) → SiH3⁻ + OEt", "note": "OEt keeps 1 imaginary mode, of up to 64i cm⁻¹, which pushing the atoms that way didn't remove.", "ωB97M-V": 3.23, "PBE0-D3(BJ)": 3.07, "r²SCAN-D4": 3.06, "B2GP-PLYP-D3(BJ)": 3.45, "CCSD(T)": 3.36}, {"member": "e⁻ + SiH2(OEt)2 → SiH2(OEt)⁻ + OEt", "note": "OEt keeps 1 imaginary mode, of up to 64i cm⁻¹, which pushing the atoms that way didn't remove.", "ωB97M-V": 3.62, "PBE0-D3(BJ)": 3.48, "r²SCAN-D4": 3.49, "B2GP-PLYP-D3(BJ)": 3.83, "CCSD(T)": 3.78}, {"member": "e⁻ + SiH(OEt)3 → SiH(OEt)2⁻ + OEt", "note": "OEt keeps 1 imaginary mode, of up to 64i cm⁻¹, which pushing the atoms that way didn't remove.", "ωB97M-V": 3.81, "PBE0-D3(BJ)": 3.68, "r²SCAN-D4": 3.71, "B2GP-PLYP-D3(BJ)": 4.01}, {"member": "e⁻ + Si(OEt)4 → Si(OEt)3⁻ + OEt", "note": "OEt keeps 1 imaginary mode, of up to 64i cm⁻¹, which pushing the atoms that way didn't remove.", "ωB97M-V": 3.77, "PBE0-D3(BJ)": 3.67, "r²SCAN-D4": 3.67, "B2GP-PLYP-D3(BJ)": 3.97}], "agreement": {"margin": 0.05, "all methods": {"on_each_member's_sign": {"agree": 4, "disagree": 0}, "on_each_pair's_order": {"agree": 5, "disagree": 0, "too_close_to_tell": 1}}, "PBE0-D3(BJ) against ωB97M-V": {"on_each_member's_sign": {"agree": 4, "disagree": 0}, "on_each_pair's_order": {"agree": 5, "disagree": 0, "too_close_to_tell": 1}, "mean_difference": -0.133, "mean_absolute_difference_as_percent_of_the_mean_size": 3.7, "mean_absolute_difference_in_changes_between_members_as_percent_of_their_mean_size": 10.1}, "r²SCAN-D4 against ωB97M-V": {"on_each_member's_sign": {"agree": 4, "disagree": 0}, "on_each_pair's_order": {"agree": 5, "disagree": 0, "too_close_to_tell": 1}, "mean_difference": -0.125, "mean_absolute_difference_as_percent_of_the_mean_size": 3.5, "mean_absolute_difference_in_changes_between_members_as_percent_of_their_mean_size": 12.7}, "B2GP-PLYP-D3(BJ) against ωB97M-V": {"on_each_member's_sign": {"agree": 4, "disagree": 0}, "on_each_pair's_order": {"agree": 5, "disagree": 0, "too_close_to_tell": 1}, "mean_difference": 0.208, "mean_absolute_difference_as_percent_of_the_mean_size": 5.8, "mean_absolute_difference_in_changes_between_members_as_percent_of_their_mean_size": 3.7}, "CCSD(T) against ωB97M-V": {"on_each_member's_sign": {"agree": 2, "disagree": 0}, "on_each_pair's_order": {"agree": 1, "disagree": 0}, "mean_difference": 0.145, "mean_absolute_difference_as_percent_of_the_mean_size": 4.2, "mean_absolute_difference_in_changes_between_members_as_percent_of_their_mean_size": 7.7}}}]}